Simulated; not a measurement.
{"formula": "NiPd6Pt", "space_group": "P4/mmm", "property": "optical response and colour of a metal", "method": {"name": "r²SCAN", "program": "dft", "known_error": "In our tests on 21 metals, its reflectance near 633 nm missed the measured one by 4 percentage points in the median, but by 19 to 28 in copper, TiN and AuAl₂, and in an earlier test by 38 in VN."}, "notes": ["The spectrum is that of independent particles, without local fields or spin–orbit coupling. The free electrons' damping isn't calculated, but taken as 0.1 eV. The transitions between bands are smeared by 0.1 eV, and their lifetimes, which would smooth peaks and dips, are left out.", "A reflectance is a flat surface's at normal incidence, and the colour is that of its mirror reflection in daylight. They and ε are means over polarisations. The film is free-standing and has that mean ε, and the sunlight is AM1.5G. The sphere is far smaller than the wavelength, and a value for a range is a mean over photon energy.", "These are the figures of the magnetic order that is given, and can change much with that order. The plasma energy and colour can be far off if the moments are false.", "The lowest plasmon is taken as the first energy at which ε₁ rises through zero with an ε₂ under 2, or under 5 if that zero is sharp. The strongest peak of energy loss can lie far higher.", "The remaining notes are on the crystal's structure and ground state.", "r²SCAN can give a metal moments that are too large, or that the real one lacks, and can choose the wrong order."], "structure": {"cell": {"a": 3.874, "c": 7.746}, "sites": [["Ni", "1a", 0, 0, 0], ["Pd", "1c", 0.5, 0.5, 0], ["Pd", "1d", 0.5, 0.5, 0.5], ["Pd", "4i", 0, 0.5, 0.2416], ["Pt", "1b", 0, 0, 0.5]], "relaxed_in": "r²SCAN", "starting_structure": "a calculated one from the Alexandria database"}, "values": {"unscreened_plasma_energy_of_free_electrons_eV": 5.58, "least_unscreened_plasma_energy_over_polarisations_eV": 5.04, "polarisation_of_plasmon_and_onset": "across c", "lowest_plasmon_eV": 7.7, "interband_onset_eV": null, "reflectance_percent": {"450 nm": 66, "550 nm": 71, "633 nm": 75, "650 nm": 76}, "permittivity_at_633_nm": {"ε1": -19, "ε2": 19}, "interband_ε2": {"0.5 eV": 117, "0.75 eV": 62, "1 eV": 46, "1.25 eV": 37, "1.5 eV": 31, "2 eV": 18, "3 eV": 9.9, "5 eV": 4.8}, "plasmonic_quality_−ε1/ε2_at_633_nm": 1.0, "colour_CIELAB": {"L*": 88, "a*": 2, "b*": 4, "C*": 5}, "sunlight_absorbed_by_an_opaque_piece_percent": 24, "daylight_through_a_10_nm_film_percent": 23, "width_of_hyperbolic_range_eV": 0.0, "absorption_of_a_small_sphere_in_water_um2_per_um3": {"400 to 700 nm": 14, "700 to 1350 nm": 2.7}, "mean_interband_ε2_from_800_to_2500_nm": 52}, "ground_state": {"method": "r²SCAN", "program": "dft", "energy_above_hull_meV_per_atom": 37, "magnetic_order": "ferromagnetic"}, "notes_on_the_results": {"notes": ["The free electrons' plasma energy is 5.58 eV (5.8 across c and 5.0 along c). The plasmon is given for light polarised across c, where the crystal conducts best. With the transitions between bands, the lowest plasmon lies at 7.70 eV, where that polarisation's ε₁ rises through zero and ε₂, with the free electrons' part, is 2.0. By axis, the lowest plasmons are: 7.70 eV across c and none under 8 eV (a zero at 7.66 eV is too damped) along c.", "For light polarised across c, the ε₂ of the transitions between bands is already over 1 at 0.3 eV, the lowest energy that is looked at, so no onset is given. A clear window, in which it stays under 1 just above the plasmon, is looked for only where the plasmon lies under 5 eV.", "At 633 nm, depending on the polarisation, it reflects 76% across c and 73% along c, a contrast of 3 points.", "The absorption of a small sphere of it in water has no strong, clear peak between 0.5 and 5 eV, but rises to 106 μm² per μm³ by 5 eV. The sphere's plasmon needs ε₁ near −3.5 and a small ε₂."]}, "run_times": {"this_property": ["r²SCAN single point with independent-particle optics (8 atoms, 800 k-points, 400-point k-mesh for the optics, 153 bands, k·p interpolation between the k-points, spin-polarised): 4.3 min on 4 vCPUs (Intel Xeon)."]}}